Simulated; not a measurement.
{"formula": "CdSiAs2", "space_group": "I-42d", "property": "formation and cohesive energy", "units": {"formation energy": "eV per atom", "cohesive energy": "eV per atom"}, "notes": ["These energies are for 0 K, without zero-point motion, and without spin–orbit coupling unless their method names it.", "The starting structure is a calculated one from the Materials Project, with 8 atoms in the primitive cell.", "A method without structure_from relaxed the crystal itself. Its time sums all of its runs on this crystal, with any search of magnetic orders. A method with structure_from starts from that ground state, whose runs its time leaves out, and so does one with relaxed_again_from, which then relaxes the crystal by its own method. Runs on elements and free atoms, which many crystals share, are mostly left out too. Machines differ, so like runs' times can differ severalfold. K-points are counted before symmetry."], "calculated": {"the local density approximation": [{"method": "LDA", "program": "our DFT code", "notes": ["Its PAW files were made for PBE, and in tests two programs' LDA formation energies typically differed by 0.01 eV per atom, and by 0.02 in oxides."], "values": {"formation energy": -0.106}, "vCPU_hours": 0.086, "longest_run": "Our DFT code, LDA single point (8 atoms, 256 k-points): 16 s on 4 vCPUs (AMD EPYC)"}], "GGAs": [{"method": "AM05", "program": "VASP 6.6.1", "values": {"formation energy": -0.12}}, {"method": "BLYP", "program": "our DFT code", "values": {"formation energy": -0.126}, "vCPU_hours": 0.21, "longest_run": "Our DFT code, BLYP single point with band energies (8 atoms, 245 k-points, bands at 112 k-points): 25 s on 4 vCPUs (AMD EPYC)"}, {"method": "PBE", "program": "VASP 6.6.1", "values": {"formation energy": -0.132}}, {"method": "PBE", "program": "our DFT code", "values": {"formation energy": -0.13}, "vCPU_hours": 0.12, "longest_run": "Our DFT code, PBE single point (8 atoms, 256 k-points): 21 s on 4 vCPUs (Intel Xeon)"}, {"method": "PBEsol", "program": "our DFT code", "values": {"formation energy": -0.104}, "vCPU_hours": 0.084, "longest_run": "Our DFT code, PBEsol relaxation (8 atoms, 5×5×5 k-mesh, 5 steps): 16 s on 4 vCPUs (AMD EPYC)"}, {"method": "PBEsol", "program": "VASP 6.6.1", "values": {"formation energy": -0.107}}, {"method": "revPBE", "program": "our DFT code", "values": {"formation energy": -0.11}, "vCPU_hours": 0.099, "longest_run": "Our DFT code, revPBE single point with band energies (8 atoms, 5×5×5 k-mesh, bands at 70 k-points): 14 s on 4 vCPUs (AMD EPYC)"}, {"method": "RPBE", "program": "our DFT code", "values": {"formation energy": -0.106}, "vCPU_hours": 0.12, "longest_run": "Our DFT code, RPBE single point (8 atoms, 75 k-points, spin-polarised): 18 s on 4 vCPUs (Intel Xeon)"}], "GGAs with dispersion forces": [{"method": "BEEF-vdW", "program": "VASP 6.6.1", "values": {"formation energy": -0.107}}, {"method": "optB86b-vdW", "program": "VASP 6.6.1", "values": {"formation energy": -0.101}}, {"method": "optB88-vdW", "program": "VASP 6.6.1", "values": {"formation energy": -0.114}}, {"method": "PBE+D3", "program": "our DFT code", "values": {"formation energy": -0.08}, "vCPU_hours": 0.086, "longest_run": "Our DFT code, PBE+D3 single point with band energies (8 atoms, 147 k-points, bands at 70 k-points): 20 s on 4 vCPUs (Intel Xeon)"}, {"method": "rev-vdW-DF2", "program": "VASP 6.6.1", "values": {"formation energy": -0.106}}, {"method": "revPBE+D3", "program": "our DFT code", "values": {"formation energy": -0.043}, "vCPU_hours": 0.084, "longest_run": "Our DFT code, revPBE+D3 single point with band energies (8 atoms, 147 k-points, bands at 70 k-points): 20 s on 4 vCPUs (Intel Xeon)"}, {"method": "rVV10", "program": "VASP 6.6.1", "values": {"formation energy": -0.092}}, {"method": "vdW-DF-cx", "program": "VASP 6.6.1", "values": {"formation energy": -0.089}}, {"method": "vdW-DF2", "program": "VASP 6.6.1", "values": {"formation energy": -0.088}}, {"method": "vdW-DF3-opt2", "program": "VASP 6.6.1", "values": {"formation energy": -0.103}}], "meta-GGAs": [{"method": "LAK", "program": "VASP 6.6.1", "values": {"formation energy": -0.202}}, {"method": "MS2", "program": "VASP 6.6.1", "values": {"formation energy": -0.12}}, {"method": "OFR2", "program": "VASP 6.6.1", "notes": ["In our tests this functional took one or more elements, which it isn't run on, to energies that seem too low by over 0.1 eV per atom. A compound could do the same."], "values": {"formation energy": -0.16}}, {"method": "revTPSS", "program": "VASP 6.6.1", "notes": ["In our tests this functional took one or more elements, which it isn't run on, to energies that seem too low by over 0.1 eV per atom. A compound could do the same."], "values": {"formation energy": -0.091}}, {"method": "r²SCAN", "program": "our DFT code", "values": {"formation energy": -0.204, "cohesive energy": 3.07}, "vCPU_hours": 0.096, "longest_run": "Our DFT code, r²SCAN relaxation (8 atoms, 75 k-points, 5 steps): 21 s on 4 vCPUs (Intel Xeon)", "notes_on_the_results": {"notes": ["Its formation energy is from hcp Cd (space group P6_3/mmc), Si (space group Fd-3m) and black As (space group Cmce, not its usual form)."]}}, {"method": "r²SCAN", "program": "VASP 6.6.1", "values": {"formation energy": -0.205, "cohesive energy": 3.07}, "notes_on_the_results": {"notes": ["Its formation energy is from hcp Cd (space group P6_3/mmc), Si (space group Fd-3m) and black As (space group Cmce, not its usual form)."]}}, {"method": "r²SCAN", "program": "ABINIT 10.8.3", "values": {"formation energy": -0.204}, "notes_on_the_results": {"notes": ["Its formation energy is from hcp Cd (space group P6_3/mmc), Si (space group Fd-3m) and black As (space group Cmce, not its usual form)."]}}, {"method": "r²SCAN+D3", "program": "our DFT code", "values": {"formation energy": -0.195}, "vCPU_hours": 0.073, "longest_run": "Our DFT code, r²SCAN+D3 relaxation (8 atoms, 75 k-points, 5 steps): 17 s on 4 vCPUs (Intel Xeon)"}, {"method": "r²SCAN+D4", "program": "our DFT code", "values": {"formation energy": -0.2}, "vCPU_hours": 0.074, "longest_run": "Our DFT code, r²SCAN+D4 relaxation (8 atoms, 75 k-points, 5 steps): 16 s on 4 vCPUs (Intel Xeon)"}, {"method": "r²SCAN+rVV10", "program": "our DFT code", "values": {"formation energy": -0.189, "cohesive energy": 3.26}, "vCPU_hours": 0.062, "longest_run": "Our DFT code, r²SCAN+rVV10 single point (8 atoms, 75 k-points, spin-polarised): 15 s on 4 vCPUs (AMD EPYC)"}, {"method": "r²SCAN-L", "program": "VASP 6.6.1", "notes": ["In our tests this functional took one or more elements, which it isn't run on, to energies that seem too low by over 0.1 eV per atom. A compound could do the same."], "values": {"formation energy": -0.157}}, {"method": "SCAN", "program": "VASP 6.6.1", "values": {"formation energy": -0.174}}], "hybrid functionals": [{"method": "B3LYP", "program": "our DFT code", "values": {"formation energy": -0.186}, "vCPU_hours": 0.61, "longest_run": "Our DFT code, B3LYP single point (8 atoms, 75 k-points): 38 s on 16 vCPUs (Intel Xeon)"}, {"method": "HSE06", "program": "our DFT code", "values": {"formation energy": -0.189}, "vCPU_hours": 0.7, "longest_run": "Our DFT code, HSE06 relaxation (8 atoms, 32 k-points, 4 steps): 71 s on 16 vCPUs (Intel Xeon)"}, {"method": "HSE06", "program": "VASP 6.6.1", "values": {"formation energy": -0.192}}, {"method": "HSE06+D3", "program": "our DFT code", "values": {"formation energy": -0.15}, "vCPU_hours": 0.83, "longest_run": "Our DFT code, r²SCAN+rVV10 relaxation (8 atoms, 75 k-points, 5 steps): 95 s on 4 vCPUs (Intel Xeon)"}, {"method": "HSEsol", "program": "our DFT code", "values": {"formation energy": -0.192}, "vCPU_hours": 0.75, "longest_run": "Our DFT code, HSEsol single point with band energies (8 atoms, 75 k-points, bands at 3 k-points): 80 s on 16 vCPUs (Intel Xeon)"}, {"method": "PBE0", "program": "our DFT code", "values": {"formation energy": -0.193}, "vCPU_hours": 0.6, "longest_run": "Our DFT code, PBE0 single point with band energies (8 atoms, 75 k-points, bands at 4 k-points): 70 s on 16 vCPUs (Intel Xeon)"}, {"method": "r²SCAN0", "program": "our DFT code", "values": {"formation energy": -0.248}, "vCPU_hours": 0.8, "longest_run": "Our DFT code, r²SCAN0 relaxation (8 atoms, 32 k-points, 4 steps): 1.8 min on 16 vCPUs (AMD EPYC)"}, {"method": "r²SCANh", "program": "our DFT code", "values": {"formation energy": -0.221}, "vCPU_hours": 0.45, "longest_run": "Our DFT code, r²SCANh single point with band energies (8 atoms, 75 k-points, bands at 3 k-points): 58 s on 16 vCPUs (Intel Xeon)"}]}}